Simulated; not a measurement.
{"formula": "Ca2Pd3PtGa4", "space_group": "P-4m2", "property": "relaxed structure and formation energy", "method": {"name": "r²SCAN", "program": "dft", "known_error": "On alloys and other crystals with few anions or none in our tests, it missed measured formation enthalpies by 0.05 eV per atom and volumes by 1.5% on average. Its competing phases and elements may have used any of our builds. Put on one zero, their energies agreed within 0.13 meV per atom in nine of ten, but about one magnetic run in fifty ended in another state."}, "notes": ["A learned potential took the relaxation's first steps, and DFT finished it. No distortion of lower symmetry was looked for, except any that an order of spins or orbitals brings, so the crystal may be unstable against one.", "The values with spin–orbit coupling rest on a further run, with no atom moved. All the others leave it out.", "The hull is built from a list of measured and predicted phases of these elements, in the same method. Most of those were relaxed by a learned potential and then loosely by DFT, which in a few left the potential's cell as it was.", "In our tests the cohesive energies of 22 transition metals missed by 0.4 eV per atom on average, and a compound carries its elements' errors in proportion.", "The states at the Fermi level are averaged over about 0.1 eV.", "A label such as Pd1 counts that element's sites, in the structure's order.", "The formation energy is relative to fcc Ca, fcc Pd (ferromagnetic in r²SCAN, unlike the real metal; the moments lower that metal by about 10 meV per Pd atom), fcc Pt and α-Ga.", "Our list of phases has no other structure of this formula, so none was compared."], "values": {"formation_energy_eV_per_atom": -0.802, "energy_above_hull_meV_per_atom": 29, "cohesive_energy_eV_per_atom": 4.15, "band_gap_eV": 0.0, "states_at_fermi_level_per_eV_per_atom": 0.5, "unenhanced_sommerfeld_coefficient_mJ_per_K2_per_mol_of_atoms": 1.18, "density_g_per_cm3": 7.78, "volume_Å3_per_atom": 18.63, "magnetic_order": "none", "formation_energy_with_spin_orbit_eV_per_atom": -0.794, "band_gap_with_spin_orbit_eV": 0.0, "states_at_fermi_level_with_spin_orbit_per_eV_per_atom": 0.5, "dimensions_of_bonding": 3, "is_polar": false, "nearest_neighbours_Å": {"Pd–Ga": 2.5, "Pt–Ga": 2.52, "Ca–Pd": 3.18}, "neighbours": {"Ca": "6 Pd (4 at 3.18 and 2 at 3.41 Å), 8 Ga (4 at 3.21 and 4 at 3.40 Å) and 2 Pt at 3.41 Å", "Pd1": "4 Ga at 2.52 Å, 4 Pt at 2.94 Å and 4 Ca at 3.41 Å [distorted cuboctahedron]", "Pd2": "5 Ga (1 at 2.50 and 4 at 2.55 Å) and 4 Ca at 3.18 Å", "Pt": "4 Ga at 2.52 Å, 4 Pd at 2.94 Å and 4 Ca at 3.41 Å [distorted cuboctahedron]", "Ga1 and Ga2": "4 Pd at 2.55 Å, 4 Ga at 2.94 Å and 4 Ca at 3.40 Å [distorted cuboctahedron]", "Ga3": "3 Pd (1 at 2.50 and 2 at 2.52 Å), 2 Pt at 2.52 Å and 4 Ca at 3.21 Å"}, "lowest_mixture_of_other_formulas": [{"formula": "CaPdPtGa2", "space_group": "P4/nmm", "share_of_atoms": 0.375, "formation_energy_eV_per_atom": -0.886, "structure_is_from": "OQMD"}, {"formula": "CaPd3Ga2", "space_group": "Imma", "share_of_atoms": 0.3, "formation_energy_eV_per_atom": -0.818, "structure_is_from": "our own calculations"}, {"formula": "Ca2Pd3Ga5", "space_group": "Ibam", "share_of_atoms": 0.25, "formation_energy_eV_per_atom": -0.718, "structure_is_from": "OQMD"}, {"formula": "CaPtGa", "space_group": "Pnma", "share_of_atoms": 0.075, "formation_energy_eV_per_atom": -0.989, "structure_is_from": "the Materials Project"}], "energy_above_that_mixture_meV_per_atom": 29}, "structure": {"cell": {"a": 4.157, "c": 10.782}, "sites": [["Ca", "2g", 0, 0.5, 0.2503], ["Pd", "1a", 0, 0, 0], ["Pd", "2g", 0, 0.5, 0.6367], ["Pt", "1b", 0.5, 0.5, 0], ["Ga", "1c", 0.5, 0.5, 0.5], ["Ga", "1d", 0, 0, 0.5], ["Ga", "2g", 0, 0.5, 0.8684]], "relaxed_in": "r²SCAN", "before_relaxation": {"source": "a calculated one from the Alexandria database", "space_group": "P-4m2", "cell": {"a": 4.31, "c": 10.402}, "sites": [["Ca", "2g", 0, 0.5, 0.2454], ["Pd", "1a", 0, 0, 0], ["Pd", "2g", 0, 0.5, 0.6333], ["Pt", "1b", 0.5, 0.5, 0], ["Ga", "1c", 0.5, 0.5, 0.5], ["Ga", "1d", 0, 0, 0.5], ["Ga", "2g", 0, 0.5, 0.8721]]}}, "notes_on_the_results": {"notes": ["No lower state came from starting with parallel spins."]}, "run_times": {"relaxation_and_ground_state": ["The learned potential PET-MAD, first guess at the structure, which DFT may not use (10 atoms): 14 s on 4 vCPUs (AMD EPYC).", "r²SCAN single point, 5 runs (10 atoms): from 19 s (64 k-points, spin-polarised) to 59 s (486 k-points) on 4 vCPUs (AMD EPYC), summing to 2.7 min.", "r²SCAN relaxation (10 atoms, 196 k-points, 8 steps): 45 s on 4 vCPUs (AMD EPYC).", "r²SCAN single point with band energies (10 atoms, 256 k-points, bands at 126 k-points): 29 s on 16 vCPUs (AMD EPYC).", "r²SCAN single point with density of states (10 atoms, 147 k-points, 1,176-point k-mesh for the density of states): 34 s on 4 vCPUs (AMD EPYC).", "r²SCAN+SOC single point with density of states (10 atoms, 147 k-points, 1,176-point k-mesh for the density of states): 34 s on 16 vCPUs (AMD EPYC).", "Together these used 34 vCPU-minutes."]}}